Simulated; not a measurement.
{"material": "amorphous La₇₃Sr₂₇ oxide", "family": "amorphous high-κ oxides", "design": {"base": "La", "second": "Sr", "second_percent": 27, "third": null, "third_percent": 0, "fourth": null, "fourth_percent": 0, "nitrogen": 0}, "nominal_atomic_percent": {"La": 30.87, "O": 57.72, "Sr": 11.42}, "method": "One cell of this glass, which learned potentials quenched from the melt and DFT then relaxed. One cell's values scatter about the glass's. Springs kept the hot anions from pairing. So fast a quench leaves more disorder than a real glass has, and the composition may really crystallise or unmix. VASP then calculated the cells in r²SCAN+rVV10 at one k-point, without spin. A cell counts as relaxed if no force is over 0.15 eV/Å. A learned potential proposes how the ions follow a strain or a field, and directions in which it slides are pinned. That can leave one cell's modulus a fifth too high. The moduli are Voigt's averages, an upper bound. Neighbours are counted within 1.32 times the cation's usual distance to its three nearest anions, and their means are over the cations. The mean bond length averages each kind of bond's median. The formation energy is from the elements' crystals and molecules, whose runs had their own cutoff and k-meshes, with no correction. The electrons' responses are plain r²SCAN's. The spectrum is of independent electrons on a finer mesh, with the empty bands raised by HSE06's shift. Tauc's line is fitted where α is 30,000 to 200,000 per cm, and no gap is given where it ends well below the cells' lowest transitions. The index is at 633 nm, from ε∞ in a finite field, with that spectrum's dispersion.", "check_against_measurements": {"summary": "Against measurements on dense films and bulk glasses of oxides and oxynitrides, this method's mean error, and its root-mean-square error in a change, were: density 1% low and 5% (45 cases); Young's modulus 18% low and 21% (29 cases); index 1% high and 3% (34 cases); dielectric constant κ 3% low and 37% (76 cases); Tauc gap 13% low and 23% (31 cases, and 1 with no value). Over amorphous materials of all sorts, they were 1% high and 2% for 50 bond lengths, and 1% high and 13% for 53 coordination numbers. No formation energy or thermal conductivity was compared.", "properties": {"density": {"bar": "met", "least_change_taken_as_resolved": "12%"}, "Young's modulus": {"bar": "missed, with an error in a change of 21% (23% among films), against a bar of 11% and 64% for predicting no change", "least_change_taken_as_resolved": "26%"}, "refractive index": {"bar": "missed, with an error in a change of 4.1% among films, against a bar of 3.5% and 19% for predicting no change", "least_change_taken_as_resolved": "7%"}, "dielectric constant κ": {"bar": "missed, with an error in a change of 37% (45% among films), against a bar of 15% and 90% for predicting no change", "least_change_taken_as_resolved": "57%"}, "Tauc gap": {"bar": "missed, with an error in a change of 23%, against a bar of 9% and 39% for predicting no change", "least_change_taken_as_resolved": "26%"}, "mean bond length": {"bar": "missed, with an error in a change of 2.7% among films, against a bar of 2% and 22% for predicting no change", "least_change_taken_as_resolved": "4%"}, "mean coordination number": {"bar": "missed, with an error in a change of 13% (15% among films), against a bar of 10% and 69% for predicting no change", "least_change_taken_as_resolved": "17%"}}}, "known_limit": "In the comparison with measurements, five of nine films with much La or Zr had a calculated κ of 1.6 to 1.8 times the measured one, though two of LaLuO₃ had a third too little. So a rise in κ that comes from adding either may not be real.", "atoms_in_the_cell": {"La": 30, "O": 56, "Sr": 11}, "density_g_per_cm3": 5.659, "youngs_modulus_gpa": 65.777, "mean_coordination": 5.902, "mean_bond_length_angstrom": 2.458, "formation_energy_ev_per_atom": -3.469, "static_dielectric_constant": 20.208, "refractive_index": 2.01, "tauc_gap_ev": 4.581, "bulk_modulus_gpa": 61.39, "shear_modulus_gpa": 24.889, "electronic_dielectric_constant": 3.906, "hse06_gap_between_levels_at_gamma_ev": 4.32, "failures": [], "structure_from_the_learned_potential": {"cubic_cell_side_angstrom": 12.15, "positions_angstrom": {"La": [[7.302, 6.022, 11.457], [6.086, 7.129, 2.803], [2.913, 10.367, 6.912], [11.426, 2.156, 3.246], [8.149, 0.091, 10.75], [2.398, 5.106, 3.212], [11.359, 1.277, 8.119], [10.022, 3.363, 11.626], [8.121, 6.142, 5.745], [9.27, 9.739, 6.586], [9.343, 9.502, 3.013], [10.135, 6.721, 8.813], [6.73, 8.667, 8.799], [4.17, 6.418, 6.28], [11.302, 11.755, 0.622], [2.561, 11.099, 11.571], [5.516, 2.04, 11.702], [3.427, 7.923, 9.754], [5.804, 9.663, 0.33], [0.044, 11.439, 5.005], [1.251, 4.939, 9.253], [7.654, 0.486, 2.179], [10.95, 6.051, 2.582], [2.08, 2.244, 5.958], [9.344, 8.998, 11.671], [1.468, 2.561, 12.061], [6.086, 10.091, 4.906], [0.716, 7.913, 0.208], [7.538, 3.82, 2.284], [7.949, 3.44, 8.617]], "O": [[6.3, 1.318, 9.735], [8.397, 7.62, 10.148], [7.926, 2.096, 0.28], [0.005, 6.002, 7.613], [7.283, 2.156, 6.705], [9.002, 4.876, 10.201], [5.911, 2.09, 2.892], [5.951, 5.403, 1.219], [7.076, 10.459, 7.161], [2.92, 3.666, 1.493], [10.33, 6.321, 4.716], [7.638, 8.243, 4.381], [7.426, 8.117, 0.977], [3.001, 3.321, 10.374], [9.013, 2.242, 3.332], [3.493, 9.045, 12.118], [10.765, 9.544, 4.776], [8.359, 7.699, 7.429], [11.02, 11.921, 3.051], [11.517, 1.919, 0.904], [6.017, 4.182, 10.592], [4.468, 8.511, 7.399], [9.284, 4.781, 7.283], [9.508, 1.934, 9.514], [0.918, 2.899, 7.94], [2.398, 10.119, 9.35], [1.149, 6.943, 2.33], [10.631, 8.163, 1.483], [3.892, 6.939, 3.896], [3.242, 5.916, 8.335], [7.927, 11.258, 4.144], [1.304, 0.071, 7.146], [1.659, 9.558, 5.158], [11.362, 8.143, 10.621], [11.004, 8.73, 7.675], [9.386, 4.887, 1.241], [0.857, 0.447, 10.741], [5.503, 7.415, 10.548], [10.235, 11.082, 10.691], [6.21, 12.016, 0.381], [11.282, 1.949, 5.747], [10.457, 11.709, 6.927], [7.22, 10.139, 10.559], [0.195, 4.343, 3.674], [4.465, 11.466, 5.746], [3.383, 0.96, 0.238], [2.09, 6.514, 11.015], [3.967, 2.026, 7.286], [6.852, 5.171, 4.029], [0.93, 10.227, 0.768], [12.148, 4.045, 11.022], [3.296, 4.19, 5.188], [1.539, 1.155, 3.934], [5.173, 9.469, 2.737], [5.987, 5.202, 6.901], [9.002, 10.986, 1.073]], "Sr": [[3.983, 5.183, 11.911], [11.979, 10.135, 9.286], [12.118, 7.778, 5.817], [5.858, 0.452, 7.51], [11.318, 4.405, 6.057], [8.941, 1.025, 5.45], [3.613, 1.454, 2.585], [2.51, 1.259, 9.07], [4.653, 3.963, 8.638], [5.672, 3.286, 5.261], [2.748, 8.883, 2.965]]}}, "structure_relaxed_by_dft": {"cubic_cell_side_angstrom": 12.093, "positions_angstrom": {"La": [[7.322, 6.016, 11.432], [6.017, 7.106, 2.803], [2.929, 10.346, 6.847], [11.345, 2.155, 3.238], [8.079, 0.118, 10.689], [2.42, 5.069, 3.206], [11.252, 1.267, 8.1], [9.982, 3.355, 11.545], [8.092, 6.075, 5.699], [9.218, 9.665, 6.503], [9.25, 9.424, 2.941], [10.134, 6.705, 8.749], [6.706, 8.613, 8.725], [4.197, 6.324, 6.286], [11.269, 11.705, 0.611], [2.591, 11.039, 11.598], [5.449, 2.062, 11.71], [3.415, 7.898, 9.707], [5.786, 9.578, 0.287], [0.001, 11.371, 4.979], [1.263, 4.899, 9.216], [7.644, 0.496, 2.157], [10.911, 6.022, 2.515], [2.037, 2.198, 5.947], [9.361, 8.999, 11.555], [1.49, 2.548, 12.055], [6.032, 10.058, 4.851], [0.786, 7.909, 0.209], [7.464, 3.824, 2.263], [7.872, 3.496, 8.573]], "O": [[6.157, 1.349, 9.709], [8.393, 7.61, 10.08], [7.892, 2.106, 0.288], [0.058, 5.98, 7.538], [7.222, 2.118, 6.714], [8.999, 4.896, 10.128], [5.892, 2.064, 2.85], [5.896, 5.414, 1.22], [7.015, 10.393, 7.097], [2.965, 3.637, 1.5], [10.259, 6.265, 4.643], [7.56, 8.189, 4.37], [7.429, 8.113, 1.02], [3.009, 3.259, 10.358], [8.951, 2.317, 3.363], [3.386, 8.917, 12.085], [10.698, 9.455, 4.689], [8.338, 7.638, 7.372], [10.874, 11.908, 3.033], [11.447, 1.919, 0.904], [6.009, 4.227, 10.55], [4.435, 8.457, 7.37], [9.285, 4.733, 7.229], [9.421, 1.95, 9.484], [0.907, 2.845, 7.944], [2.553, 10.193, 9.318], [1.143, 6.891, 2.32], [10.603, 8.144, 1.425], [3.845, 6.944, 3.947], [3.287, 5.838, 8.343], [7.885, 11.197, 4.114], [1.238, 12.082, 7.166], [1.641, 9.528, 5.152], [11.4, 8.186, 10.541], [10.992, 8.703, 7.589], [9.273, 4.912, 1.17], [0.865, 0.403, 10.794], [5.485, 7.491, 10.56], [10.192, 11.074, 10.562], [6.152, 11.949, 0.382], [11.253, 1.919, 5.716], [10.366, 11.65, 6.88], [7.165, 10.117, 10.444], [0.224, 4.328, 3.642], [4.414, 11.49, 5.601], [3.363, 0.951, 0.317], [2.076, 6.472, 10.937], [3.903, 1.921, 7.272], [6.736, 5.147, 4.023], [0.963, 10.228, 0.884], [0.023, 4.036, 11.008], [3.286, 4.137, 5.196], [1.493, 1.111, 3.929], [5.127, 9.448, 2.68], [6.029, 5.096, 6.93], [8.93, 10.939, 0.999]], "Sr": [[3.971, 5.183, 11.834], [11.966, 10.155, 9.161], [12.087, 7.73, 5.72], [5.82, 0.413, 7.508], [11.287, 4.382, 6.01], [8.878, 1.029, 5.431], [3.61, 1.345, 2.655], [2.48, 1.15, 9.068], [4.639, 3.831, 8.619], [5.65, 3.215, 5.237], [2.7, 8.886, 2.964]]}}, "run_times": ["melt and quench on the learned potential PET-MAD-S 1.6 (with VASP's single points, to correct its pressure), 6 runs (97 to 99 atoms): 5,028 to 6,441 s each on 4 vCPUs (AMD EPYC, Intel Xeon).", "r²SCAN+rVV10 relaxation in VASP, 6 runs (97 to 99 atoms): 794 to 2,206 s each on 16 vCPUs (AMD EPYC, Intel Xeon).", "r²SCAN response to a field in VASP, 4 runs (97 atoms): 3,451 to 4,556 s each on 16 vCPUs (AMD EPYC).", "r²SCAN response to a field in VASP (again, by damped steps, as the Born charges had missed their sum rule) (97 atoms): 3,034 s on 16 vCPUs (AMD EPYC).", "r²SCAN+rVV10 force constants in VASP, 4 runs (97 atoms): 781 to 1,081 s each on 16 vCPUs (AMD EPYC).", "r²SCAN+rVV10 elastic constants in VASP, 6 runs (97 to 99 atoms): 1,449 to 4,034 s each on 16 vCPUs (AMD EPYC, Intel Xeon).", "HSE06 levels in VASP, 4 runs (97 atoms): 398 to 603 s each on 16 vCPUs (AMD EPYC, Intel Xeon).", "r²SCAN optical spectrum in VASP, 4 runs (97 atoms): 1,466 to 1,970 s each on 16 vCPUs (AMD EPYC, Intel Xeon)."]}